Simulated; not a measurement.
{"fragment": "Ta(CH3NCH2)(N(CH3)2)4", "formula": "TaC10H29N5", "face": "ε-TaN(10-11)", "about": "Part of a network of reactions for the thermal atomic layer deposition of TaN on itself. The slab was cut from the crystal at rev-vdW-DF2's lattice (a = 5.210, c = 2.913 Å), and is 9.2 Å thick, with its lowest 58% of atoms held and N outermost. In rev-vdW-DF2 it had the lowest surface energy of 12 endings with the film's own formula, of 4 low-index faces that aren't polar, each in its smallest cell. In rev-vdW-DF2's tests of this slab with Cl, CO and an adatom, a finer k-mesh than the energies' moved an energy of adsorption by up to 0.02 eV (0.7%), a wider cell (where the site was the same) by 0.006 eV (0.3%), and more held layers by 0.03 eV (1.1%), where the percentages are of those energies' mean size. Vibrations are taken on a rigid slab, so by the reduced mass the stretch of a bond to one of its N, other than H's, can be a quarter or more too low. The film is taken to be this form of the crystal, though it may grow in another, or be amorphous.", "method": "Plane-wave PAW DFT. rev-vdW-DF2 made the structures and vibrations, from starts that learned potentials proposed, and r²SCAN+rVV10, optB88-vdW and RPBE are single points on those structures. optB88-vdW is close kin to rev-vdW-DF2, so their agreement shows little, and RPBE has no dispersion, so it binds large fragments too weakly. A star marks what is adsorbed. Each fragment is alone in its cell on a clean face, where a film that grows is crowded and rough. Energies are electronic, with no zero-point energy unless they say so. The slab is Ta84N84, with its lowest 98 atoms held, in a cell of 1.96 nm² by 27.5 Å, with a dipole correction. Its k-mesh is 2×2 shifted for structures and 2×2 shifted for energies, which are extrapolated from a Gaussian smearing of 0.2 eV. Each energy had a search for lower electronic states. rev-vdW-DF2's also tested for a magnet, and the other methods have spin only where it found one. Free molecules and solids were relaxed in rev-vdW-DF2 too, in cells and meshes of their own, and each method has one cutoff for them and the slab. Atoms count as bonded within 1.22 times the sum of their covalent radii plus 0.1 Å, and hollows of different stacking aren't told apart. Wavenumbers are with the slab held still, so by the reduced mass the stretch of a bond to one of its atoms is too low, by up to about half where that atom is much the lighter.", "search": "The learned potential PET-MAD relaxed 112 starts, which were made by docking it at random sites. It then tried 96 changes to the lowest. Another learned potential relaxed 144 more starts. DFT relaxed 5 of the proposed structures.", "known_errors": ["Against 9 binding energies of H, O and small molecules on Ru, Rh and Ir, derived from measurements, the mean absolute error was 0.33 eV (29% of the mean size) in rev-vdW-DF2, 0.49 (43%) in r²SCAN+rVV10, 0.33 (29%) in optB88-vdW and 0.29 (25%) in RPBE. In rev-vdW-DF2, all of them were too strong. RPBE's error is mostly that of NH₃ and two alkanes, which it binds too weakly or not at all. In rev-vdW-DF2, 7 differences between them of over 0.2 eV (0.61 on average) were 25% off, and 100% had the right sign. So rev-vdW-DF2 missed our pass mark (0.2 eV and 25%, with differences under 50% off and 85% right in sign). Trends between faces are barely tested. No measured case had a halogen, a precursor or a large ligand, or was on Mo or a compound.", "In all 26 whole reactions that were checked against tabulated enthalpies (of metal halides, carbonyls and RuO₄), all four methods put the way from the gaseous precursor to the film too far uphill, by a mean 1.6 to 1.9 eV a molecule (47% to 57% of the mean size). Their spread doesn't show this error, and how it's shared among the steps is unknown.", "A random 75 early fragments were searched again, about three times as hard and from another seed. In rev-vdW-DF2 that found a state over 0.1 eV lower (3% of a mean formation energy) in 6 of them, by at most 0.8 eV. The larger ones among them had had about 50 to 65 starts on PET-MAD, where later ones have 112."], "first_starts_that_became_something_else_on_PET-MAD": {"Ta(CH3NCH2)(N(CH3)2)3* + N(CH3)2*": 34, "Ta(N(CH3)2)4* + CH3NCH2*": 4, "Ta(N(CH3)2)3* + N(CH3)2* + CH3NCH2*": 4, "Ta(CH3NCH2)(N(CH3)2)2* + 2 N(CH3)2*": 3, "others": 4}, "formation_energy_eV": {"reaction": "Ta(solid) + 10 CH4(g) + 5 NH3(g) → Ta(CH3NCH2)(N(CH3)2)4* + 13 H2(g)", "rev-vdW-DF2": 5.5, "r²SCAN+rVV10": 6.06, "optB88-vdW": 4.86, "RPBE": 11.63, "range": "6.77 eV, 97% of their mean size (1.20 eV without RPBE)", "signs": "agree"}, "in_rev-vdW-DF2": {"bonded": "Ta to 1 N and 2 Ta; C to 2 Ta; N to 1 Ta (×2); C to 1 Ta; H to 1 Ta", "bonds_to_the_slab_Å": {"Ta1–N(s)": [2.1], "Ta1–Ta(s)": [3.3, 3.64], "C2–Ta(s)": [2.31, 2.52], "N5–Ta(s)": [2.11], "N23–Ta(s)": [2.3], "C24–Ta(s)": [2.68], "H27–Ta(s)": [2.18]}, "own_bonds_Å": {"Ta1–N5": 2.31, "C2–N5": 1.47, "N5–C6": 1.47, "Ta1–N14": 2.04, "C10–N14": 1.46, "N14–C15": 1.46, "Ta1–N23": 2.56, "C19–N23": 1.47, "N23–C24": 1.46, "C24–H27": 1.16, "Ta1–N32": 2.03, "C28–N32": 1.47, "N32–C33": 1.46, "Ta1–N41": 2.02, "C37–N41": 1.46, "N41–C42": 1.46}, "bader_charge_e": -0.55, "bader_charges_e": {"Ta1": 2.51, "C2": -0.18, "N5": -1.19, "C6": 0.34, "C10": 0.34, "N14": -1.11, "C15": 0.31, "C19": 0.27, "N23": -1.13, "C24": 0.21, "C28": 0.33, "N32": -1.11, "C33": 0.34, "C37": 0.34, "N41": -1.12, "C42": 0.31}, "work_function_eV": {"clean": 4.27, "with_it": 3.27}, "d_band_centre_of_the_bonded_atoms_when_clean_eV": 0.9, "largest_move_of_a_slab_atom_Å": 0.18, "wavenumbers_cm-1": "42 55 67 85 89 102 109 110 129 134 150 155 168 177 196 201 205 210 212 237 239 242 252 259 265 272 277 282 301 309 312 317 322 334 355 369 393 406 416 424 443 468 498 521 532 540 555 672 836 896 932 938 955 1020 1020 1030 1033 1040 1050 1054 1062 1062 1064 1094 1100 1102 1105 1108 1111 1114 1114 1126 1130 1189 1192 1210 1222 1222 1319 1362 1372 1382 1384 1388 1395 1397 1403 1406 1411 1414 1418 1420 1427 1429 1432 1435 1439 1443 1447 1449 1452 1457 1460 1467 1481 1493 2300 2815 2819 2846 2851 2870 2873 2878 2881 2888 2891 2892 2899 2901 2905 2906 2908 2911 2942 2952 2966 2969 3002 3025 3043 3053 3071 3080 3086", "poses_and_their_eV_above_it_on_the_structures_mesh": [["Ta to 1 N and 2 Ta; C to 2 Ta; N to 1 Ta (×2); C to 1 Ta; H to 1 Ta", 0.0], ["Ta to 1 N and 2 Ta; C to 2 Ta; H to 1 Ta (×3); N to 1 Ta (×2); C to 1 Ta", 0.36]], "structure_Å": "Ta1 0.00 0.00 2.25; C2 1.30 -2.27 1.01; H3 1.95 -1.45 1.35; H4 1.78 -3.22 1.30; N5 -0.07 -2.20 1.53; C6 -0.44 -3.32 2.41; H7 -1.53 -3.43 2.47; H8 -0.04 -4.26 2.01; H9 -0.04 -3.16 3.43; C10 -2.68 0.38 3.84; H11 -3.10 -0.33 4.58; H12 -3.54 0.92 3.39; H13 -2.06 1.11 4.37; N14 -1.93 -0.35 2.82; C15 -2.88 -1.29 2.24; H16 -3.29 -1.97 3.02; H17 -2.43 -1.91 1.46; H18 -3.75 -0.75 1.81; C19 3.52 0.62 2.05; H20 3.50 0.71 3.15; H21 4.34 1.28 1.69; H22 3.77 -0.43 1.80; N23 2.22 1.00 1.46; C24 2.10 2.44 1.65; H25 1.07 2.78 1.45; H26 2.33 2.77 2.68; H27 2.90 2.99 1.03; C28 0.27 -0.74 5.14; H29 0.93 -0.39 5.95; H30 -0.07 -1.76 5.40; H31 -0.61 -0.09 5.12; N32 0.99 -0.73 3.86; C33 2.20 -1.52 4.04; H34 1.95 -2.53 4.43; H35 2.77 -1.66 3.12; H36 2.87 -1.05 4.79; C37 0.33 2.39 4.24; H38 1.17 1.77 4.58; H39 -0.40 2.48 5.07; H40 0.70 3.42 4.05; N41 -0.29 1.84 3.05; C42 -1.29 2.76 2.53; H43 -0.82 3.68 2.11; H44 -1.99 3.11 3.32; H45 -1.88 2.29 1.73; Ta(s) 1.98 0.50 -0.77; Ta(s) -0.36 -1.77 -0.51; N(s) 0.09 0.17 0.16; Ta(s) 2.38 -2.73 -1.22; Ta(s) 1.72 3.91 -0.55"}, "doubts": ["Some of these results are doubtful; see the notes after them."], "notes_on_the_results": {"doubts": ["In DFT 1 of its 5 starts didn't stay whole, and the lowest of those became Ta(CH3NCH2)(N(CH3)2)3* + N(CH3)2*, so this minimum may be a high and short-lived one, whose energy is no guide to how strongly the face binds it."]}, "run_times": ["a search for a fragment's poses with the learned potential PET-MAD (213 atoms): 4,162 s on 16 vCPUs (AMD EPYC).", "relaxations with a learned potential, and not DFT (213 atoms): 59 s on one shared H100.", "rev-vdW-DF2 relaxation of a slab, 6 runs (168 to 213 atoms): 202 to 3,175 s each on 16 vCPUs (AMD EPYC, Intel Xeon).", "a run of the DFT code that needed more memory, 2 runs (168 to 213 atoms): 312 to 603 s each on 16 vCPUs (AMD EPYC, Intel Xeon).", "rev-vdW-DF2 single point on a slab, with a search for lower electronic states, 2 runs (168 to 213 atoms): 890 to 935 s each on 32 vCPUs (AMD EPYC).", "r²SCAN+rVV10 single point on a slab, with a search for lower electronic states, 2 runs (168 to 213 atoms): 908 to 1,000 s each on 16 vCPUs (Intel Xeon).", "optB88-vdW single point on a slab, with a search for lower electronic states, 2 runs (168 to 213 atoms): 364 to 496 s each on 16 vCPUs (Intel Xeon).", "RPBE single point on a slab, with a search for lower electronic states, 2 runs (168 to 213 atoms): 389 to 431 s each on 16 vCPUs (Intel Xeon).", "rev-vdW-DF2 single point on a slab, with a search for lower electronic states (168 atoms): 192 s on 16 vCPUs (AMD EPYC).", "rev-vdW-DF2 force constants of an adsorbate by finite differences in the DFT code, 8 runs (213 atoms): 2,911 to 11,976 s each on 16 vCPUs (AMD EPYC, Intel Xeon)."]}